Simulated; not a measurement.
{"formula": "NbMn3", "space_group": "R-3m", "property": "Bader charges", "method": {"name": "r²SCAN, with Bader's analysis of the density", "program": "our DFT code", "known_error": "In our tests on over 100 crystals, our DFT code's and VASP's mean charges of an element differed by 0.01 e in the median, and by about 0.3 e at most, in perchlorates, where our DFT code's match a calculation with all the electrons."}, "notes": ["Sites are numbered by element in the order of the structure's list, and are given only where an element's atoms differ by 0.05 e or more.", "A Bader charge is not an oxidation state: in a salt it's usually smaller, and in an alloy it also counts how the atoms share the space.", "Our own script averages the atoms' charges, and gives any maximum of the density on a bond between two like atoms of a non-metal or metalloid to those atoms.", "Electrons between the atoms, as in an electride, count as an atom's unless the density has a maximum there.", "The remaining notes are on the crystal's structure and ground state.", "r²SCAN can give a metal moments that are too large, or that the real one lacks, and can choose the wrong order.", "r²SCAN's large moments on Mn made several metals' volumes over 5% too large in our tests."], "caution": "The crystal's structure or ground state is in some doubt; see the notes after the results.", "structure": {"cell": {"a": 5.001, "c": 24.087}, "sites": [["Nb", "3a", 0, 0, 0], ["Nb", "6c", 0, 0, 0.1409], ["Mn", "3b", 0, 0, 0.5], ["Mn", "6c", 0, 0, 0.3366], ["Mn", "18h", 0.1617, 0.8383, 0.2479]], "relaxed_in": "r²SCAN", "starting_structure": "a calculated one from the Alexandria database"}, "values": {"mean_charges_e": {"Nb": 0.76, "Mn": -0.25}, "charges_of_unlike_sites_e": {"Nb1": 0.86, "Nb2": 0.71, "Mn1": -0.31, "Mn2": -0.21, "Mn3": -0.26}, "mean_basin_volumes_Å3": {"Nb": 16.6, "Mn": 13.8}}, "ground_state": {"method": "r²SCAN", "program": "our DFT code", "energy_above_hull_meV_per_atom": 122, "magnetic_order": "antiferromagnetic"}, "notes_on_the_results": {"notes": ["The remaining notes are on the crystal's structure and ground state.", "Another structure of this formula, one built by analogy with a form of NbNi₃, in space group Pmmn, lies 21 meV per atom below the crystal.", "In its magnetic order, a distortion strains the crystal by up to 1.5% and shifts atoms by up to 0.09 Å, which is averaged out in the structure that is given."]}, "run_times": {"this_property": ["Our DFT code, r²SCAN single point with Bader charges (24 atoms, 270 k-points, spin-polarised): 4.1 min on 16 vCPUs (Intel Xeon)."]}}